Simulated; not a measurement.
{"formula": "AuScTe2", "space_group": "P-42_1m", "property": "refractive index and optical absorption", "method": {"name": "r²SCAN+rVV10 by independent particles, moved to HSE06's gap, without excitons, local fields, phonons or spin–orbit coupling", "program": "dft", "known_error": "In our tests on 54 crystals with direct gaps over 1.2 eV, it missed the refractive index measured below the gap by 3% on average, while Abbe numbers were about a quarter too high, and absorption near the edge was often only half the measured."}, "notes": ["The remaining notes are on the crystal's structure and ground state.", "The ground state's two gaps alone don't show whether spin–orbit coupling has inverted the bands.", "Without spin–orbit coupling, a narrow gap in r²SCAN+rVV10 of a compound of Sb, Te, Hg or Tl can be too wide as well as too narrow.", "With spin–orbit coupling a gap in r²SCAN+rVV10 is usually too narrow, unless the bands are inverted, so it needn't be nearer the real one than the gap without."], "caution": "Some of these results are doubtful; see the notes after them.", "values": {"refractive_index_at_long_wavelengths": 3.85, "electronic_permittivity": 14.8, "refractive_index_at_589_nm": 5.27, "refractive_index_at_589_nm_by_polarisation": {"across c": 5.61, "along c": 4.5}, "birefringence_at_long_wavelengths": 0.325, "birefringence_at_589_nm": 1.11, "abbe_number": null, "onset_of_direct_absorption_at_1_per_μm_eV": 0.75, "onset_above_band_gap_eV": 0.06, "onset_of_direct_absorption_at_10_per_μm_eV": 1.81, "direct_absorption_at_589_nm_per_μm": 56, "efficiency_of_an_ideal_solar_cell_0.5_μm_thick_by_direct_absorption_percent": 19.6}, "structure": {"cell": {"a": 6.575, "c": 4.742}, "sites": [["Au", "2a", 0, 0, 0], ["Sc", "2c", 0, 0.5, 0.1677], ["Te", "4e", 0.1998, 0.6998, 0.6944]], "relaxed_in": "r²SCAN+rVV10", "starting_structure": "a calculated one from the Alexandria database"}, "ground_state": {"method": "r²SCAN+rVV10", "program": "dft", "energy_above_hull_meV_per_atom": 61, "magnetic_order": "none"}, "notes_on_the_results": {"notes": ["Every transition is moved up by 0.37 eV, which makes the least direct gap 0.70 eV, as in HSE06. That is also its band gap, to within 0.02 eV.", "The transition across r²SCAN+rVV10's least direct gap, at Γ, is weak: its Kane energy 2|p|²/m is 0.62 eV, as a mean over polarisations (0.93 across c and 0.00 along c). That is summed over the 2 transitions within about 0.03 eV of the lowest. The first transition at that point whose mean Kane energy is 1 eV or more lies 0.67 eV higher.", "Some polarisation reaches 1 per μm at 0.72 eV, and at 1.22 eV all of them do, a spread of 0.49 eV. By axis, it is first reached at 0.72 eV across c and 1.22 eV along c. In between, the strongest absorption falls back to 1.4 per μm, at 1.21 eV.", "Up to 8 eV, the mean ε₂, smoothed, has peaks of 22 at 2.2 eV and 7.2 at 7.4 eV.", "Light of 589 nm lies above the direct gap, so the index there is the real part of a complex one, which we haven't tested and which can change fast with the wavelength. The mean index doesn't rise from 656 nm to 486, where it is 5.28 and 3.92, so it has no Abbe number.", "Sunlight (AM1.5G) offers 61.0 mA/cm² above the band gap of 0.68 eV, of which a film 500 nm thick on a mirror, with no reflection at its front, absorbs 52.6. With only the radiative loss of a perfect absorber with that gap, a film's efficiency would be 19.6%. That is as uncertain as the absorption near the edge.", "The shift exceeds the gap that it corrects, so the strength of the absorption near the edge is uncertain. If p, d or f levels of Au and Te form a band edge, spin–orbit coupling mixes them, which can brighten a weak or forbidden transition, though not one that parity forbids, and can shrink the spread between polarisations.", "Spin–orbit coupling, which is left out, narrows the least direct gap by 0.22 eV, and may move the onsets by as much. A solar cell's efficiency could be far from this one.", "Spin–orbit coupling may invert these bands, which would make this spectrum's edge false.", "The onsets share the error of HSE06's gap. In our tests on 27 semiconductors to which it gave under 1 eV, HSE06 missed the measured gap by 0.2 eV on average."]}, "run_times": {"this_property": ["HSE06 single point with band energies (8 atoms, 64 k-points, bands at 1 k-point): 34 s on 16 vCPUs (AMD EPYC).", "r²SCAN+rVV10 single point with independent-particle optics, 2 runs (8 atoms, 160 k-points): 26 s (1 k-point for the optics, 21 empty bands) and 6.8 min (48 empty bands) on 4 vCPUs (AMD EPYC).", "Together these used 38 vCPU-minutes."]}}